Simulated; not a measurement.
{"formula": "C16H16N2O4Se", "space_group": "C2/c", "property": "orbital make-up of the electronic states", "method": {"name": "r²SCAN+rVV10, with Löwdin's projections of the states", "program": "our DFT code", "known_error": "In our tests on 61 crystals, our DFT code and VASP agreed within 0.05 eV on a centre and 1 point on a share nine times in ten, but another choice of orbitals often changes a share by 10 to 60% of itself, and typically moves a centre by 0.1 eV, or by 0.3 for an early metal's d and 0.7 for a metal's p."}, "notes": ["Our DFT code projects the states on free atoms' orbitals, made orthogonal by Löwdin's method, and our own script averages over energy, so counts and shares are approximate.", "A shell's centre is the mean energy of the middle 80% of its filled states, over all its element's atoms, and its marks are the means around their 10% and 90% points. Its count includes its share of the bonds, so a formally empty shell has one too.", "Energies are from the valence-band top, and states are counted down to −12 eV. A shell may have gaps between its marks, so its centre is a mean and needn't be a level. Weight in a distant band can pull a mark far out, and the centre too.", "The shares of the highest filled and the lowest empty state are means over any states that are degenerate with them. Those within 0.3 eV can differ, since a flatter band nearby can outweigh that state.", "The rest of the states lies in shells that aren't named, such as most elements' outer s, or in no orbital, as between the atoms.", "These states are calculated without spin–orbit coupling, which would split Se 4p.", "The remaining notes are on the crystal's structure and ground state.", "The gap in r²SCAN+rVV10 is typically 20 to 30% too narrow, by our tests."], "caution": "Some of these results are doubtful; see the notes after them.", "values": {"filled_shells": {"C 2p": {"electrons_per_atom": 2.7, "centre_eV": -5.54, "lower_mark_eV": -9.7, "upper_mark_eV": -1.9}, "H 1s": {"electrons_per_atom": 0.7, "centre_eV": -6.48, "lower_mark_eV": -10.3, "upper_mark_eV": -3.6}, "O 2p": {"electrons_per_atom": 4.7, "centre_eV": -4.14, "lower_mark_eV": -8.4, "upper_mark_eV": -1.4}, "N 2p": {"electrons_per_atom": 3.5, "centre_eV": -5.01, "lower_mark_eV": -10.7, "upper_mark_eV": -1.7}, "Se 4p": {"electrons_per_atom": 3.9, "centre_eV": -1.96, "lower_mark_eV": -5.3, "upper_mark_eV": -0.1}}, "shares_within_0.3_eV_of_the_valence_band_top_percent": {"Se 4p": 87, "H 1s": 6, "C 2p": 3, "O 2p": 3, "the rest": 1}, "shares_within_0.3_eV_of_the_conduction_band_bottom_percent": {"C 2p": 77, "N 2p": 19, "the rest": 3}, "shares_of_the_highest_filled_state_percent": {"Se 4p": 88, "H 1s": 6, "C 2p": 3, "O 2p": 1, "the rest": 1}, "shares_of_the_lowest_empty_state_percent": {"C 2p": 80, "N 2p": 17, "the rest": 3}}, "structure": {"cell": {"a": 15.914, "b": 10.228, "c": 9.048, "beta": 93.73}, "sites": [["C", "8f", 0.0218, 0.0459, 0.4655], ["C", "8f", 0.0729, 0.4409, 0.6694], ["C", "8f", 0.0869, 0.0202, 0.364], ["C", "8f", 0.114, 0.1059, 0.8291], ["C", "8f", 0.1242, 0.1254, 0.2937], ["C", "8f", 0.1336, 0.5007, 0.0668], ["C", "8f", 0.174, 0.1204, 0.7269], ["C", "8f", 0.184, 0.1019, 0.1925], ["H", "8f", 0.0083, 0.1488, 0.4824], ["H", "8f", 0.0338, 0.3691, 0.6073], ["H", "8f", 0.09, 0.1921, 0.8816], ["H", "8f", 0.1079, 0.392, 0.7613], ["H", "8f", 0.1066, 0.225, 0.3182], ["H", "8f", 0.1953, 0.2162, 0.6938], ["H", "8f", 0.2124, 0.1812, 0.1337], ["H", "8f", 0.2295, 0.4503, 0.4482], ["O", "8f", 0.1331, 0.3854, 0.0299], ["O", "8f", 0.1865, 0.4113, 0.5242], ["N", "8f", 0.2087, 0.0187, 0.6599], ["Se", "4e", 0, 0.4277, 0.25]], "relaxed_in": "r²SCAN+rVV10", "starting_structure": "a measured one from the Crystallography Open Database"}, "ground_state": {"method": "r²SCAN+rVV10", "program": "our DFT code", "energy_above_hull_meV_per_atom": 200, "magnetic_order": "none"}, "notes_on_the_results": {"notes": ["What a shell has below the lowest energy that is counted, as in the 2s bands of N, O and F, is left out, so its count can be short. That limit may run through a band here, so the marks and centres of H 1s and N 2p may depend on it.", "The remaining notes are on the crystal's structure and ground state.", "Its volume ends 7% smaller than in the measured structure from which it began. The calculation leaves out thermal and zero-point expansion."]}, "run_times": {"this_property": ["Our DFT code, r²SCAN+rVV10 single point with density of states (78 atoms, 3×3×3 k-mesh, 294-point k-mesh for the density of states): 3.6 min on 16 vCPUs (Intel Xeon)."]}}